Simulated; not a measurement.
{"series": "the step X• + HF → X–F + H (X is the site's own atom), at the dangling bonds in a stack of Al₂O₃ on Ge(001)", "what_changes": "the site", "about": "These values are gathered from the members' own records, and the series may have further members that aren't given here. A pair of members is compared in the methods that have both. The methods disagree on it if two put it in opposite orders, each by more than any stated margin, and it's otherwise too close to tell if one is within that margin. Signs are counted likewise. A percentage is null where the mean size is within the margin. Agreement between methods doesn't show that they're right.", "quantities": [{"quantity": "the barrier from the start, in eV", "methods_and_checks": ["Plane-wave PAW DFT, with waves that fade out about a cutoff of 510 eV and end at 561, the one k-point (¼, ¼, ¼) and 0.01 eV of Gaussian smearing. A learned potential proposed each route, and r²SCAN and HSE06 each relaxed its ends and its elastic band, unless a member's note says otherwise. The other hybrids are single points on HSE06's path, and the other functionals on r²SCAN's. Each member has its own lowest route, so the partner atoms can differ, as well as what the series changes. A route has a start and an end. Each is this route's own local minimum, with the reactants or the products side by side, and their lowest form can lie well under it. A site alone was relaxed once from the clean stack's structure, with no search for lower forms. Against 10 measured activation energies of H₂'s reaction with dangling bonds and of the H's loss, with zero-point terms, HSE06 was 0.35 eV off on average (16% of their size). That missed our marks, but beat predicting no change between like cases. The others' mean misses were: HISS 0.36 eV (17%), r²SCAN 0.39 eV (18%). At the Si and Ge of a channel, its barriers counted from H₂ in the gas were on average 0.33 eV too low (21%), and its energies to free an H atom 0.48 eV too high (18%). Some of the measured barriers count from H₂ dissolved in the oxide, which could move that first error by 0.1 eV (6%) either way. Those are all in Si, SiGe, SiC or SiO₂, and no other material's, passivant's or step's energy was checked. "], "members": [{"member": "a dangling bond on Ge, backed by three Ge, at H116, 0.6 Å into the Ge from interface 2, the lower (001) face of Ge under Al₂O₃", "note": "In HSE06 the molecule starts bonded to O219, 0.54 eV under the separated parts, so the barrier from the start includes freeing it from there. In HSE06 and r²SCAN the start reacted as it relaxed, so it was relaxed again with Ge6–F243 held apart, at about a learned potential's distance. It is no minimum, and energies that count from it depend on that distance. In HSE06 and r²SCAN the H that is given off ends bonded to Ge16, and not as a free atom. In HSE06 the path from the end has to climb at least 0.73 eV out of a well past the top, which is more than its barrier. So no rate is given that way. In HSE06 the path passes a well of at least 0.73 eV, so it is more than one step, and only one of its tops was climbed. In r²SCAN the path from the end has to climb at least 0.59 eV out of a well past the top, which is more than its barrier. So no rate is given that way. In r²SCAN the path passes a well of at least 0.59 eV, so it is more than one step, and only one of its tops was climbed. In r²SCAN the path dips at least 0.06 eV under its start on that side of the top, so the barrier from that dip is higher. In r²SCAN another route's end, with the products placed otherwise, lies 0.74 eV under this one's, so the barrier from there is that much higher.", "HSE06": 1.98, "HISS": 2.13, "LC-ωPBE": 2.2, "r²SCAN": 1.78, "r²SCAN+rVV10": 1.76, "RPBE": 1.68}, {"member": "a dangling bond on Ge, backed by two Ge and one O, at H102, 0.9 Å into the Ge from interface 1, the upper (001) face of Ge under Al₂O₃", "note": "In HSE06 and r²SCAN the H that is given off ends bonded to Ge91, and not as a free atom. In r²SCAN another route's end, with the products placed otherwise, lies 0.14 eV under this one's, so the barrier from there is that much higher. In RPBE throughout the step a carrier stays in the stack's own bands, or on atoms further from the site, so the reacting atoms have another charge than the cell's, and the energies have no correction.", "RPBE": 0.97}, {"member": "a dangling bond on Ge, backed by two Ge and one O, at H114, 0.3 Å into the Ge from interface 2, the lower (001) face of Ge under Al₂O₃", "note": "In HSE06 and r²SCAN the H that is given off ends bonded to O204, and not as a free atom. In HSE06 the start lies under 0.03 eV below the top, and so is hardly a minimum. In r²SCAN the start reacted as it relaxed, so it was relaxed again with Ge4–F243 held apart, at about a learned potential's distance. It is no minimum, and energies that count from it depend on that distance. In r²SCAN the program warned that the band's barrier is doubtful. In r²SCAN no point of the path is higher than its start, which stands for the top.", "HSE06": 0.0, "HISS": 0.02, "LC-ωPBE": 0.05, "r²SCAN": 0.0, "r²SCAN+rVV10": 0.0, "RPBE": 0.0}], "agreement": {"margin": 0.05, "all methods": {"on_each_member's_sign": {"agree": 1, "disagree": 0, "too_close_to_tell": 1}, "on_each_pair's_order": {"agree": 1, "disagree": 0}}, "HSE06 against RPBE": {"on_each_member's_sign": {"agree": 1, "disagree": 0, "too_close_to_tell": 1}, "on_each_pair's_order": {"agree": 1, "disagree": 0}, "mean_difference": 0.15, "mean_absolute_difference_as_percent_of_the_mean_size": 17.9, "mean_absolute_difference_in_changes_between_members_as_percent_of_their_mean_size": 17.9}, "HISS against RPBE": {"on_each_member's_sign": {"agree": 1, "disagree": 0, "too_close_to_tell": 1}, "on_each_pair's_order": {"agree": 1, "disagree": 0}, "mean_difference": 0.235, "mean_absolute_difference_as_percent_of_the_mean_size": 28.0, "mean_absolute_difference_in_changes_between_members_as_percent_of_their_mean_size": 25.6}, "LC-ωPBE against RPBE": {"on_each_member's_sign": {"agree": 1, "disagree": 0, "too_close_to_tell": 1}, "on_each_pair's_order": {"agree": 1, "disagree": 0}, "mean_difference": 0.285, "mean_absolute_difference_as_percent_of_the_mean_size": 33.9, "mean_absolute_difference_in_changes_between_members_as_percent_of_their_mean_size": 28.0}, "r²SCAN against RPBE": {"on_each_member's_sign": {"agree": 1, "disagree": 0, "too_close_to_tell": 1}, "on_each_pair's_order": {"agree": 1, "disagree": 0}, "mean_difference": 0.05, "mean_absolute_difference_as_percent_of_the_mean_size": 6.0, "mean_absolute_difference_in_changes_between_members_as_percent_of_their_mean_size": 6.0}, "r²SCAN+rVV10 against RPBE": {"on_each_member's_sign": {"agree": 1, "disagree": 0, "too_close_to_tell": 1}, "on_each_pair's_order": {"agree": 1, "disagree": 0}, "mean_difference": 0.04, "mean_absolute_difference_as_percent_of_the_mean_size": 4.8, "mean_absolute_difference_in_changes_between_members_as_percent_of_their_mean_size": 4.8}}}, {"quantity": "the reverse barrier, in eV", "methods_and_checks": ["Plane-wave PAW DFT, with waves that fade out about a cutoff of 510 eV and end at 561, the one k-point (¼, ¼, ¼) and 0.01 eV of Gaussian smearing. A learned potential proposed each route, and r²SCAN and HSE06 each relaxed its ends and its elastic band, unless a member's note says otherwise. The other hybrids are single points on HSE06's path, and the other functionals on r²SCAN's. Each member has its own lowest route, so the partner atoms can differ, as well as what the series changes. A route has a start and an end. Each is this route's own local minimum, with the reactants or the products side by side, and their lowest form can lie well under it. A site alone was relaxed once from the clean stack's structure, with no search for lower forms. Against 10 measured activation energies of H₂'s reaction with dangling bonds and of the H's loss, with zero-point terms, HSE06 was 0.35 eV off on average (16% of their size). That missed our marks, but beat predicting no change between like cases. The others' mean misses were: HISS 0.36 eV (17%), r²SCAN 0.39 eV (18%). At the Si and Ge of a channel, its barriers counted from H₂ in the gas were on average 0.33 eV too low (21%), and its energies to free an H atom 0.48 eV too high (18%). Some of the measured barriers count from H₂ dissolved in the oxide, which could move that first error by 0.1 eV (6%) either way. Those are all in Si, SiGe, SiC or SiO₂, and no other material's, passivant's or step's energy was checked. "], "members": [{"member": "a dangling bond on Ge, backed by three Ge, at H116, 0.6 Å into the Ge from interface 2, the lower (001) face of Ge under Al₂O₃", "note": "In HSE06 the molecule starts bonded to O219, 0.54 eV under the separated parts, so the barrier from the start includes freeing it from there. In HSE06 and r²SCAN the start reacted as it relaxed, so it was relaxed again with Ge6–F243 held apart, at about a learned potential's distance. It is no minimum, and energies that count from it depend on that distance. In HSE06 and r²SCAN the H that is given off ends bonded to Ge16, and not as a free atom. In HSE06 the path from the end has to climb at least 0.73 eV out of a well past the top, which is more than its barrier. So no rate is given that way. In HSE06 the path passes a well of at least 0.73 eV, so it is more than one step, and only one of its tops was climbed. In r²SCAN the path from the end has to climb at least 0.59 eV out of a well past the top, which is more than its barrier. So no rate is given that way. In r²SCAN the path passes a well of at least 0.59 eV, so it is more than one step, and only one of its tops was climbed. In r²SCAN the path dips at least 0.06 eV under its start on that side of the top, so the barrier from that dip is higher. In r²SCAN another route's end, with the products placed otherwise, lies 0.74 eV under this one's, so the barrier from there is that much higher.", "HSE06": 0.23, "HISS": 0.39, "LC-ωPBE": 0.66, "r²SCAN": 0.17, "r²SCAN+rVV10": 0.14, "RPBE": 0.02}, {"member": "a dangling bond on Ge, backed by two Ge and one O, at H102, 0.9 Å into the Ge from interface 1, the upper (001) face of Ge under Al₂O₃", "note": "In HSE06 and r²SCAN the H that is given off ends bonded to Ge91, and not as a free atom. In r²SCAN another route's end, with the products placed otherwise, lies 0.14 eV under this one's, so the barrier from there is that much higher. In RPBE throughout the step a carrier stays in the stack's own bands, or on atoms further from the site, so the reacting atoms have another charge than the cell's, and the energies have no correction.", "HSE06": 1.09, "HISS": 1.19, "LC-ωPBE": 1.24, "RPBE": 1.01}, {"member": "a dangling bond on Ge, backed by two Ge and one O, at H114, 0.3 Å into the Ge from interface 2, the lower (001) face of Ge under Al₂O₃", "note": "In HSE06 and r²SCAN the H that is given off ends bonded to O204, and not as a free atom. In HSE06 the start lies under 0.03 eV below the top, and so is hardly a minimum. In r²SCAN the start reacted as it relaxed, so it was relaxed again with Ge4–F243 held apart, at about a learned potential's distance. It is no minimum, and energies that count from it depend on that distance. In r²SCAN the program warned that the band's barrier is doubtful. In r²SCAN no point of the path is higher than its start, which stands for the top.", "HSE06": 0.21, "HISS": 0.22, "LC-ωPBE": 0.12, "r²SCAN": 0.22, "r²SCAN+rVV10": 0.23, "RPBE": 0.22}], "agreement": {"margin": 0.05, "all methods": {"on_each_member's_sign": {"agree": 2, "disagree": 0, "too_close_to_tell": 1}, "on_each_pair's_order": {"agree": 2, "disagree": 1}}, "HISS against HSE06": {"on_each_member's_sign": {"agree": 3, "disagree": 0}, "on_each_pair's_order": {"agree": 2, "disagree": 0, "too_close_to_tell": 1}, "mean_difference": 0.09, "mean_absolute_difference_as_percent_of_the_mean_size": 17.6, "mean_absolute_difference_in_changes_between_members_as_percent_of_their_mean_size": 17.0}, "LC-ωPBE against HSE06": {"on_each_member's_sign": {"agree": 3, "disagree": 0}, "on_each_pair's_order": {"agree": 2, "disagree": 0, "too_close_to_tell": 1}, "mean_difference": 0.163, "mean_absolute_difference_as_percent_of_the_mean_size": 43.8, "mean_absolute_difference_in_changes_between_members_as_percent_of_their_mean_size": 59.1}, "RPBE against HSE06": {"on_each_member's_sign": {"agree": 2, "disagree": 0, "too_close_to_tell": 1}, "on_each_pair's_order": {"agree": 2, "disagree": 0, "too_close_to_tell": 1}, "mean_difference": -0.0933, "mean_absolute_difference_as_percent_of_the_mean_size": 19.6, "mean_absolute_difference_in_changes_between_members_as_percent_of_their_mean_size": 25.0}, "r²SCAN against HSE06": {"on_each_member's_sign": {"agree": 2, "disagree": 0}, "on_each_pair's_order": {"agree": 0, "disagree": 0, "too_close_to_tell": 1}, "mean_difference": -0.025, "mean_absolute_difference_as_percent_of_the_mean_size": 15.9, "mean_absolute_difference_in_changes_between_members_as_percent_of_their_mean_size": null}, "r²SCAN+rVV10 against HSE06": {"on_each_member's_sign": {"agree": 2, "disagree": 0}, "on_each_pair's_order": {"agree": 0, "disagree": 0, "too_close_to_tell": 1}, "mean_difference": -0.035, "mean_absolute_difference_as_percent_of_the_mean_size": 25.0, "mean_absolute_difference_in_changes_between_members_as_percent_of_their_mean_size": null}}}, {"quantity": "the reaction energy, in eV", "methods_and_checks": ["Plane-wave PAW DFT, with waves that fade out about a cutoff of 510 eV and end at 561, the one k-point (¼, ¼, ¼) and 0.01 eV of Gaussian smearing. A learned potential proposed each route, and r²SCAN and HSE06 each relaxed its ends and its elastic band, unless a member's note says otherwise. The other hybrids are single points on HSE06's path, and the other functionals on r²SCAN's. Each member has its own lowest route, so the partner atoms can differ, as well as what the series changes. A route has a start and an end. Each is this route's own local minimum, with the reactants or the products side by side, and their lowest form can lie well under it. A site alone was relaxed once from the clean stack's structure, with no search for lower forms. Against 10 measured activation energies of H₂'s reaction with dangling bonds and of the H's loss, with zero-point terms, HSE06 was 0.35 eV off on average (16% of their size). That missed our marks, but beat predicting no change between like cases. The others' mean misses were: HISS 0.36 eV (17%), r²SCAN 0.39 eV (18%). At the Si and Ge of a channel, its barriers counted from H₂ in the gas were on average 0.33 eV too low (21%), and its energies to free an H atom 0.48 eV too high (18%). Some of the measured barriers count from H₂ dissolved in the oxide, which could move that first error by 0.1 eV (6%) either way. Those are all in Si, SiGe, SiC or SiO₂, and no other material's, passivant's or step's energy was checked. "], "members": [{"member": "a dangling bond on Ge, backed by three Ge, at H116, 0.6 Å into the Ge from interface 2, the lower (001) face of Ge under Al₂O₃", "note": "In HSE06 the molecule starts bonded to O219, 0.54 eV under the separated parts, so the barrier from the start includes freeing it from there. In HSE06 and r²SCAN the start reacted as it relaxed, so it was relaxed again with Ge6–F243 held apart, at about a learned potential's distance. It is no minimum, and energies that count from it depend on that distance. In HSE06 and r²SCAN the H that is given off ends bonded to Ge16, and not as a free atom. In HSE06 the path from the end has to climb at least 0.73 eV out of a well past the top, which is more than its barrier. So no rate is given that way. In HSE06 the path passes a well of at least 0.73 eV, so it is more than one step, and only one of its tops was climbed. In r²SCAN the path from the end has to climb at least 0.59 eV out of a well past the top, which is more than its barrier. So no rate is given that way. In r²SCAN the path passes a well of at least 0.59 eV, so it is more than one step, and only one of its tops was climbed. In r²SCAN the path dips at least 0.06 eV under its start on that side of the top, so the barrier from that dip is higher. In r²SCAN another route's end, with the products placed otherwise, lies 0.74 eV under this one's, so the barrier from there is that much higher.", "HSE06": 1.75, "HISS": 1.74, "LC-ωPBE": 1.53, "r²SCAN": 1.62, "r²SCAN+rVV10": 1.62, "RPBE": 1.67}, {"member": "a dangling bond on Ge, backed by two Ge and one O, at H102, 0.9 Å into the Ge from interface 1, the upper (001) face of Ge under Al₂O₃", "note": "In HSE06 and r²SCAN the H that is given off ends bonded to Ge91, and not as a free atom. In r²SCAN another route's end, with the products placed otherwise, lies 0.14 eV under this one's, so the barrier from there is that much higher. In RPBE throughout the step a carrier stays in the stack's own bands, or on atoms further from the site, so the reacting atoms have another charge than the cell's, and the energies have no correction.", "RPBE": -0.05}, {"member": "a dangling bond on Ge, backed by two Ge and one O, at H114, 0.3 Å into the Ge from interface 2, the lower (001) face of Ge under Al₂O₃", "note": "In HSE06 and r²SCAN the H that is given off ends bonded to O204, and not as a free atom. In HSE06 the start lies under 0.03 eV below the top, and so is hardly a minimum. In r²SCAN the start reacted as it relaxed, so it was relaxed again with Ge4–F243 held apart, at about a learned potential's distance. It is no minimum, and energies that count from it depend on that distance. In r²SCAN the program warned that the band's barrier is doubtful. In r²SCAN no point of the path is higher than its start, which stands for the top.", "HSE06": -0.21, "HISS": -0.2, "LC-ωPBE": -0.07, "r²SCAN": -0.22, "r²SCAN+rVV10": -0.23, "RPBE": -0.22}], "agreement": {"margin": 0.05, "all methods": {"on_each_member's_sign": {"agree": 2, "disagree": 0}, "on_each_pair's_order": {"agree": 1, "disagree": 0}}, "HSE06 against RPBE": {"on_each_member's_sign": {"agree": 2, "disagree": 0}, "on_each_pair's_order": {"agree": 1, "disagree": 0}, "mean_difference": 0.045, "mean_absolute_difference_as_percent_of_the_mean_size": 4.8, "mean_absolute_difference_in_changes_between_members_as_percent_of_their_mean_size": 3.7}, "HISS against RPBE": {"on_each_member's_sign": {"agree": 2, "disagree": 0}, "on_each_pair's_order": {"agree": 1, "disagree": 0}, "mean_difference": 0.045, "mean_absolute_difference_as_percent_of_the_mean_size": 4.8, "mean_absolute_difference_in_changes_between_members_as_percent_of_their_mean_size": 2.6}, "LC-ωPBE against RPBE": {"on_each_member's_sign": {"agree": 2, "disagree": 0}, "on_each_pair's_order": {"agree": 1, "disagree": 0}, "mean_difference": 0.005, "mean_absolute_difference_as_percent_of_the_mean_size": 15.3, "mean_absolute_difference_in_changes_between_members_as_percent_of_their_mean_size": 15.3}, "r²SCAN against RPBE": {"on_each_member's_sign": {"agree": 2, "disagree": 0}, "on_each_pair's_order": {"agree": 1, "disagree": 0}, "mean_difference": -0.025, "mean_absolute_difference_as_percent_of_the_mean_size": 2.6, "mean_absolute_difference_in_changes_between_members_as_percent_of_their_mean_size": 2.6}, "r²SCAN+rVV10 against RPBE": {"on_each_member's_sign": {"agree": 2, "disagree": 0}, "on_each_pair's_order": {"agree": 1, "disagree": 0}, "mean_difference": -0.03, "mean_absolute_difference_as_percent_of_the_mean_size": 3.2, "mean_absolute_difference_in_changes_between_members_as_percent_of_their_mean_size": 2.1}}}, {"quantity": "the top's height over the separated reactants, with the site neutral, any molecule in the gas and any carrier at the band edge of Ge, in eV", "methods_and_checks": ["Plane-wave PAW DFT, with waves that fade out about a cutoff of 510 eV and end at 561, the one k-point (¼, ¼, ¼) and 0.01 eV of Gaussian smearing. A learned potential proposed each route, and r²SCAN and HSE06 each relaxed its ends and its elastic band, unless a member's note says otherwise. The other hybrids are single points on HSE06's path, and the other functionals on r²SCAN's. Each member has its own lowest route, so the partner atoms can differ, as well as what the series changes. A route has a start and an end. Each is this route's own local minimum, with the reactants or the products side by side, and their lowest form can lie well under it. A site alone was relaxed once from the clean stack's structure, with no search for lower forms. Against 10 measured activation energies of H₂'s reaction with dangling bonds and of the H's loss, with zero-point terms, HSE06 was 0.35 eV off on average (16% of their size). That missed our marks, but beat predicting no change between like cases. The others' mean misses were: HISS 0.36 eV (17%), r²SCAN 0.39 eV (18%). At the Si and Ge of a channel, its barriers counted from H₂ in the gas were on average 0.33 eV too low (21%), and its energies to free an H atom 0.48 eV too high (18%). Some of the measured barriers count from H₂ dissolved in the oxide, which could move that first error by 0.1 eV (6%) either way. Those are all in Si, SiGe, SiC or SiO₂, and no other material's, passivant's or step's energy was checked. "], "members": [{"member": "a dangling bond on Ge, backed by three Ge, at H116, 0.6 Å into the Ge from interface 2, the lower (001) face of Ge under Al₂O₃", "note": "In HSE06 the molecule starts bonded to O219, 0.54 eV under the separated parts, so the barrier from the start includes freeing it from there. In HSE06 and r²SCAN the start reacted as it relaxed, so it was relaxed again with Ge6–F243 held apart, at about a learned potential's distance. It is no minimum, and energies that count from it depend on that distance. In HSE06 and r²SCAN the H that is given off ends bonded to Ge16, and not as a free atom. In HSE06 the path from the end has to climb at least 0.73 eV out of a well past the top, which is more than its barrier. So no rate is given that way. In HSE06 the path passes a well of at least 0.73 eV, so it is more than one step, and only one of its tops was climbed. In r²SCAN the path from the end has to climb at least 0.59 eV out of a well past the top, which is more than its barrier. So no rate is given that way. In r²SCAN the path passes a well of at least 0.59 eV, so it is more than one step, and only one of its tops was climbed. In r²SCAN the path dips at least 0.06 eV under its start on that side of the top, so the barrier from that dip is higher. In r²SCAN another route's end, with the products placed otherwise, lies 0.74 eV under this one's, so the barrier from there is that much higher.", "HSE06": 1.44, "HISS": 1.54, "LC-ωPBE": 1.62, "r²SCAN": 1.05, "r²SCAN+rVV10": 0.86, "RPBE": 1.52}, {"member": "a dangling bond on Ge, backed by two Ge and one O, at H102, 0.9 Å into the Ge from interface 1, the upper (001) face of Ge under Al₂O₃", "note": "In HSE06 and r²SCAN the H that is given off ends bonded to Ge91, and not as a free atom. In r²SCAN another route's end, with the products placed otherwise, lies 0.14 eV under this one's, so the barrier from there is that much higher. In RPBE throughout the step a carrier stays in the stack's own bands, or on atoms further from the site, so the reacting atoms have another charge than the cell's, and the energies have no correction.", "HSE06": 0.68, "HISS": 0.72, "LC-ωPBE": 0.7, "r²SCAN": 0.35, "r²SCAN+rVV10": 0.19}, {"member": "a dangling bond on Ge, backed by two Ge and one O, at H114, 0.3 Å into the Ge from interface 2, the lower (001) face of Ge under Al₂O₃", "note": "In HSE06 and r²SCAN the H that is given off ends bonded to O204, and not as a free atom. In HSE06 the start lies under 0.03 eV below the top, and so is hardly a minimum. In r²SCAN the start reacted as it relaxed, so it was relaxed again with Ge4–F243 held apart, at about a learned potential's distance. It is no minimum, and energies that count from it depend on that distance. In r²SCAN the program warned that the band's barrier is doubtful. In r²SCAN no point of the path is higher than its start, which stands for the top.", "HSE06": 0.21, "HISS": 0.15, "LC-ωPBE": 0.14, "r²SCAN": -0.01, "r²SCAN+rVV10": -0.19, "RPBE": 0.71}], "agreement": {"margin": 0.05, "all methods": {"on_each_member's_sign": {"agree": 2, "disagree": 1}, "on_each_pair's_order": {"agree": 3, "disagree": 0}}, "HISS against HSE06": {"on_each_member's_sign": {"agree": 3, "disagree": 0}, "on_each_pair's_order": {"agree": 3, "disagree": 0}, "mean_difference": 0.0267, "mean_absolute_difference_as_percent_of_the_mean_size": 8.6, "mean_absolute_difference_in_changes_between_members_as_percent_of_their_mean_size": 13.0}, "LC-ωPBE against HSE06": {"on_each_member's_sign": {"agree": 3, "disagree": 0}, "on_each_pair's_order": {"agree": 3, "disagree": 0}, "mean_difference": 0.0433, "mean_absolute_difference_as_percent_of_the_mean_size": 11.6, "mean_absolute_difference_in_changes_between_members_as_percent_of_their_mean_size": 20.3}, "r²SCAN against HSE06": {"on_each_member's_sign": {"agree": 2, "disagree": 0, "too_close_to_tell": 1}, "on_each_pair's_order": {"agree": 3, "disagree": 0}, "mean_difference": -0.313, "mean_absolute_difference_as_percent_of_the_mean_size": 40.3, "mean_absolute_difference_in_changes_between_members_as_percent_of_their_mean_size": 13.8}, "r²SCAN+rVV10 against HSE06": {"on_each_member's_sign": {"agree": 2, "disagree": 1}, "on_each_pair's_order": {"agree": 3, "disagree": 0}, "mean_difference": -0.49, "mean_absolute_difference_as_percent_of_the_mean_size": 63.1, "mean_absolute_difference_in_changes_between_members_as_percent_of_their_mean_size": 14.6}, "RPBE against HSE06": {"on_each_member's_sign": {"agree": 2, "disagree": 0}, "on_each_pair's_order": {"agree": 1, "disagree": 0}, "mean_difference": 0.29, "mean_absolute_difference_as_percent_of_the_mean_size": 35.2, "mean_absolute_difference_in_changes_between_members_as_percent_of_their_mean_size": 34.1}}}, {"quantity": "the reaction energy between the separated reactants and products, in eV", "methods_and_checks": ["Plane-wave PAW DFT, with waves that fade out about a cutoff of 510 eV and end at 561, the one k-point (¼, ¼, ¼) and 0.01 eV of Gaussian smearing. A learned potential proposed each route, and r²SCAN and HSE06 each relaxed its ends and its elastic band, unless a member's note says otherwise. The other hybrids are single points on HSE06's path, and the other functionals on r²SCAN's. Each member has its own lowest route, so the partner atoms can differ, as well as what the series changes. A route has a start and an end. Each is this route's own local minimum, with the reactants or the products side by side, and their lowest form can lie well under it. A site alone was relaxed once from the clean stack's structure, with no search for lower forms. Against 10 measured activation energies of H₂'s reaction with dangling bonds and of the H's loss, with zero-point terms, HSE06 was 0.35 eV off on average (16% of their size). That missed our marks, but beat predicting no change between like cases. The others' mean misses were: HISS 0.36 eV (17%), r²SCAN 0.39 eV (18%). At the Si and Ge of a channel, its barriers counted from H₂ in the gas were on average 0.33 eV too low (21%), and its energies to free an H atom 0.48 eV too high (18%). Some of the measured barriers count from H₂ dissolved in the oxide, which could move that first error by 0.1 eV (6%) either way. Those are all in Si, SiGe, SiC or SiO₂, and no other material's, passivant's or step's energy was checked. "], "members": [{"member": "a dangling bond on Ge, backed by two Ge and one O, at H102, 0.9 Å into the Ge from interface 1, the upper (001) face of Ge under Al₂O₃", "note": "In HSE06 and r²SCAN the H that is given off ends bonded to Ge91, and not as a free atom. In r²SCAN another route's end, with the products placed otherwise, lies 0.14 eV under this one's, so the barrier from there is that much higher. In RPBE throughout the step a carrier stays in the stack's own bands, or on atoms further from the site, so the reacting atoms have another charge than the cell's, and the energies have no correction.", "HSE06": 1.01, "HISS": 0.85, "LC-ωPBE": 0.73, "r²SCAN": 0.9, "r²SCAN+rVV10": 0.81, "RPBE": 1.46}, {"member": "a dangling bond on Ge, backed by two Ge and one O, at H114, 0.3 Å into the Ge from interface 2, the lower (001) face of Ge under Al₂O₃", "note": "In HSE06 and r²SCAN the H that is given off ends bonded to O204, and not as a free atom. In HSE06 the start lies under 0.03 eV below the top, and so is hardly a minimum. In r²SCAN the start reacted as it relaxed, so it was relaxed again with Ge4–F243 held apart, at about a learned potential's distance. It is no minimum, and energies that count from it depend on that distance. In r²SCAN the program warned that the band's barrier is doubtful. In r²SCAN no point of the path is higher than its start, which stands for the top.", "HSE06": 1.83, "HISS": 1.64, "LC-ωPBE": 1.43, "r²SCAN": 1.68, "r²SCAN+rVV10": 1.58, "RPBE": 2.32}], "agreement": {"margin": 0.05, "all methods": {"on_each_member's_sign": {"agree": 2, "disagree": 0}, "on_each_pair's_order": {"agree": 1, "disagree": 0}}, "HISS against HSE06": {"on_each_member's_sign": {"agree": 2, "disagree": 0}, "on_each_pair's_order": {"agree": 1, "disagree": 0}, "mean_difference": -0.175, "mean_absolute_difference_as_percent_of_the_mean_size": 12.3, "mean_absolute_difference_in_changes_between_members_as_percent_of_their_mean_size": 3.7}, "LC-ωPBE against HSE06": {"on_each_member's_sign": {"agree": 2, "disagree": 0}, "on_each_pair's_order": {"agree": 1, "disagree": 0}, "mean_difference": -0.34, "mean_absolute_difference_as_percent_of_the_mean_size": 23.9, "mean_absolute_difference_in_changes_between_members_as_percent_of_their_mean_size": 14.6}, "r²SCAN against HSE06": {"on_each_member's_sign": {"agree": 2, "disagree": 0}, "on_each_pair's_order": {"agree": 1, "disagree": 0}, "mean_difference": -0.13, "mean_absolute_difference_as_percent_of_the_mean_size": 9.2, "mean_absolute_difference_in_changes_between_members_as_percent_of_their_mean_size": 4.9}, "r²SCAN+rVV10 against HSE06": {"on_each_member's_sign": {"agree": 2, "disagree": 0}, "on_each_pair's_order": {"agree": 1, "disagree": 0}, "mean_difference": -0.225, "mean_absolute_difference_as_percent_of_the_mean_size": 15.8, "mean_absolute_difference_in_changes_between_members_as_percent_of_their_mean_size": 6.1}, "RPBE against HSE06": {"on_each_member's_sign": {"agree": 2, "disagree": 0}, "on_each_pair's_order": {"agree": 1, "disagree": 0}, "mean_difference": 0.47, "mean_absolute_difference_as_percent_of_the_mean_size": 33.1, "mean_absolute_difference_in_changes_between_members_as_percent_of_their_mean_size": 4.9}}}]}